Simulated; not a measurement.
{"material": "amorphous SiO₂/largely crystalline HfO₂ with an oxide layer of 50% La and 50% Nb", "family": "dipole layers between amorphous silica and largely crystalline hafnia", "design": {"dopant": "La", "codopant": "Nb", "share": 50}, "added_cations_1e14_per_cm2": {"La": 3.63, "Nb": 3.63}, "method": "Learned potentials made this structure. NEP89 quenched the two films, and PET-MAD relaxed them, and then, with every mass set to 25 u, melted the middle of the stack at 5000 K, held it at 3200 K for 4.5 ps, cooled it to 1400 K in 9 ps and then to 100 K, and relaxed it. r²SCAN at 500 eV (PAW, Γ point, dipole correction) then relaxed it for up to 12 steps, towards 0.12 eV/Å. Atoms tagged 0 stayed where the potentials put them, and those tagged 2 moved as one body. The undoped stacks' and crystalline oxides' values were calculated beforehand in the DFT code, with the same PAW files. A threshold shift is the vacuum step of a blank, which is the same stack with a layer of HfO₂, less this stack's.", "check_against_measurements": "This method missed its check: for six elements, differences between mean shifts were 0.32 V off, where 0.25 was allowed and predicting no change gives 0.44. That supports a large change's direction, and not its size. The other quantities are unchecked. No measured shift was compared for Nb.", "limits": "There is no silicon channel, gate metal or fixed charge, and the layer was put at the interface by hand. The potentials have no explicit long-range electrostatics. PET-MAD's energies favour large dipoles more than r²SCAN's do, so it probably exaggerates differences between layers. The slab's free faces can set its gap. The melt's height is fixed by an assumed volume for each oxide, which the added thickness mostly repeats.", "note": "This is one small glass. Its step scatters from glass to glass by 0.6 to 1.2 V, depending on the layer, so only the mean of many is a prediction. A state's shares are as the DFT code divides it among the atoms, and another division would give other shares.", "zero_of_the_shifts": "The blank only adds HfO₂ to HfO₂, which should shift nothing, yet its vacuum step lies 0.26 ± 0.05 V from that of the stack with no layer, for an unknown cause. So the zero of these shifts is unsure by about that much, and those from the blank were mostly more negative than the measured ones.", "threshold_shift_of_all_cells_V": {"mean": -0.347, "standard_error": 0.067, "cells": 127, "mean_from_the_stack_with_no_layer": -0.077}, "r2SCAN": {"vacuum_step_hafnia_less_silica_eV": -0.934, "slab_gap_eV": 3.643, "highest_filled_state_shares": {"Si": 0.0, "O": 0.95, "Hf": 0.05, "Nb": 0.0, "La": 0.0}, "lowest_empty_state_shares": {"Si": 0.01, "O": 0.34, "Hf": 0.04, "Nb": 0.59, "La": 0.03}, "threshold_shift_V": -0.692, "largest_force_left_eV_per_angstrom": 0.114, "dopants": {"La": {"effective_coordination_number": 4.29, "oxygen_bond_angstrom": 2.346, "share_of_its_oxygens_on_Si": 0.67, "share_of_its_oxygens_on_Hf": 0.2}, "Nb": {"effective_coordination_number": 4.69, "oxygen_bond_angstrom": 1.92, "share_of_its_oxygens_on_Si": 0.2, "share_of_its_oxygens_on_Hf": 0.6}}, "Si_O_Si_bridges": 41, "oxygens_on_one_Si": 14, "O_O_bonds": 0}, "structure_from_the_learned_potentials": {"cell_angstrom": [10.5, 10.5, 30.0], "elements": "Si Si O O Si O O Si O Si Si Si O O O O Si Si O O O O Si O O O O O Si O Si O O O O O Si O Si O Si O O O O O O O O O Si O Si Si Si Si O Si O O O O O Si Si O O O O O O Si O O O O O O Hf O O O O O Hf O O Hf O Hf O O Hf O O O Hf Hf O Hf Hf O O Hf O O O O Hf Hf O Hf Hf Hf O O O O Hf O O O O O O O Hf O Hf Hf O O Hf O O O O Hf Hf Hf O Hf O O O O O O Nb O O O O O La La Nb O O O Nb O La Nb O O La O", "tags": "100111101110010111010010101001011010100111000111111010001110000100111010112212212112222221111121121222211212222121211112221111112122212121211122111111111111111111111111", "positions_angstrom": [[5.696, 3.582, 11.656], [10.06, 7.42, 6.461], [2.42, 7.739, 7.599], [3.624, 8.15, 9.967], [10.322, 4.941, 16.411], [0.711, 3.462, 9.658], [5.276, 2.521, 10.459], [6.4, 3.985, 7.007], [6.523, 0.369, 14.005], [2.628, 0.26, 12.304], [3.76, 2.05, 17.36], [7.18, 6.887, 6.155], [9.618, 8.591, 7.513], [6.526, 0.459, 11.323], [2.889, 2.609, 8.523], [0.49, 9.485, 9.785], [0.694, 3.89, 11.227], [7.777, 4.072, 9.78], [6.654, 5.325, 6.065], [9.019, 4.996, 10.08], [2.307, 5.9, 5.804], [6.117, 7.909, 5.424], [3.375, 4.952, 11.563], [0.992, 3.598, 6.998], [4.023, 4.688, 10.096], [8.722, 7.001, 5.595], [9.591, 7.484, 10.387], [6.251, 1.048, 8.571], [8.091, 9.01, 7.878], [4.642, 4.486, 12.467], [3.432, 8.661, 8.45], [2.193, 0.697, 10.779], [1.612, 0.899, 13.361], [0.709, 1.144, 8.445], [7.877, 2.44, 10.104], [4.889, 4.062, 7.577], [9.458, 6.114, 11.199], [2.571, 5.163, 8.278], [4.986, 8.916, 6.049], [2.718, 9.094, 12.311], [1.551, 0.111, 9.395], [9.338, 9.764, 11.815], [0.806, 8.001, 5.557], [0.138, 6.085, 7.222], [6.625, 2.439, 6.426], [5.146, 7.948, 12.184], [6.296, 2.55, 12.774], [6.719, 4.596, 10.924], [10.262, 2.93, 12.086], [8.56, 6.316, 12.492], [3.682, 7.971, 11.577], [2.778, 10.134, 8.442], [9.532, 9.086, 10.384], [1.266, 2.675, 8.332], [3.678, 4.028, 8.644], [6.469, 0.862, 6.946], [2.982, 6.487, 11.934], [5.768, 0.967, 12.73], [6.094, 5.053, 14.711], [7.447, 4.266, 8.206], [7.717, 10.283, 6.89], [4.834, 8.659, 7.655], [3.55, 8.438, 5.362], [6.508, 1.506, 10.063], [1.484, 5.181, 7.052], [7.299, 7.582, 7.64], [2.227, 3.848, 11.852], [8.243, 9.506, 9.418], [4.224, 6.757, 15.984], [5.354, 0.035, 6.022], [4.169, 0.8, 12.641], [2.321, 7.546, 5.984], [2.972, 9.661, 18.71], [4.577, 7.251, 18.71], [3.687, 4.39, 24.586], [6.133, 7.884, 24.634], [8.964, 4.065, 16.663], [6.452, 6.132, 22.822], [7.569, 0.885, 23.102], [1.993, 7.985, 16.781], [3.732, 6.129, 22.626], [7.914, 0.944, 20.901], [10.269, 7.64, 20.272], [8.986, 9.632, 22.625], [7.57, 4.384, 23.108], [8.94, 7.885, 24.583], [3.686, 0.885, 24.577], [2.321, 7.882, 23.104], [6.128, 0.88, 24.627], [8.966, 6.069, 20.497], [7.857, 7.897, 21.016], [0.747, 2.58, 19.406], [9.354, 9.468, 20.436], [10.238, 1.236, 17.589], [8.934, 0.887, 24.578], [10.387, 6.582, 16.517], [0.68, 7.438, 18.28], [10.234, 6.132, 24.211], [10.314, 4.373, 20.799], [2.321, 4.384, 23.108], [4.986, 9.63, 24.206], [6.451, 2.635, 22.82], [1.206, 9.633, 22.824], [6.736, 0.818, 18.933], [9.666, 1.895, 15.03], [6.131, 4.38, 24.638], [7.348, 6.188, 19.172], [8.98, 2.638, 22.626], [4.983, 6.131, 24.214], [2.318, 0.884, 23.106], [3.731, 2.64, 22.627], [6.437, 8.085, 19.456], [7.572, 7.882, 23.108], [3.945, 2.834, 20.527], [1.202, 6.132, 22.817], [0.27, 9.409, 18.663], [1.025, 4.205, 17.291], [7.969, 9.573, 19.028], [9.358, 2.425, 20.552], [8.938, 4.39, 24.584], [3.734, 9.63, 22.621], [1.201, 2.633, 22.816], [2.88, 0.934, 20.751], [2.533, 7.941, 21.01], [5.762, 2.373, 19.902], [10.474, 0.656, 20.553], [1.347, 0.592, 18.817], [5.07, 1.16, 17.656], [10.233, 9.632, 24.213], [3.734, 6.345, 20.428], [0.883, 7.88, 24.634], [0.877, 0.884, 24.635], [4.983, 2.633, 24.213], [5.114, 7.794, 20.989], [0.881, 4.38, 24.634], [7.813, 4.274, 20.942], [3.69, 7.883, 24.576], [3.794, 9.506, 20.568], [10.232, 2.633, 24.211], [6.59, 4.227, 19.229], [3.026, 4.85, 14.727], [3.902, 8.442, 17.212], [6.457, 9.631, 22.814], [8.98, 6.135, 22.625], [2.353, 1.256, 17.07], [5.632, 4.51, 17.476], [5.0, 4.712, 20.362], [3.96, 2.962, 16.021], [4.72, 4.913, 15.848], [0.418, 5.478, 11.539], [3.311, 2.987, 18.651], [5.598, 10.04, 19.976], [4.503, 9.524, 15.532], [0.372, 4.736, 14.882], [1.767, 2.782, 14.869], [6.699, 6.958, 13.483], [8.955, 2.104, 16.726], [8.103, 2.59, 18.796], [10.108, 5.65, 18.794], [2.133, 6.16, 19.025], [1.094, 4.43, 19.322], [7.469, 0.853, 16.778], [9.155, 1.204, 12.833], [6.294, 9.901, 15.818], [2.515, 4.396, 20.882], [7.249, 8.546, 15.139], [1.799, 6.67, 14.759], [5.997, 9.036, 17.545]]}, "structure_after_r2SCAN": {"cell_angstrom": [10.5, 10.5, 30.0], "elements": "Si Si O O Si O O Si O Si Si Si O O O O Si Si O O O O Si O O O O O Si O Si O O O O O Si O Si O Si O O O O O O O O O Si O Si Si Si Si O Si O O O O O Si Si O O O O O O Si O O O O O O Hf O O O O O Hf O O Hf O Hf O O Hf O O O Hf Hf O Hf Hf O O Hf O O O O Hf Hf O Hf Hf Hf O O O O Hf O O O O O O O Hf O Hf Hf O O Hf O O O O Hf Hf Hf O Hf O O O O O O Nb O O O O O La La Nb O O O Nb O La Nb O O La O", "tags": "100111101110010111010010101001011010100111000111111010001110000100111010112212212112222221111121121222211212222121211112221111112122212121211122111111111111111111111111", "positions_angstrom": [[5.723, 3.524, 11.666], [10.06, 7.42, 6.461], [2.42, 7.739, 7.599], [3.641, 8.097, 9.938], [10.262, 4.666, 16.27], [0.711, 3.471, 9.639], [5.287, 2.5, 10.451], [6.4, 3.985, 7.007], [6.506, 0.247, 13.942], [2.639, 0.159, 12.264], [3.793, 1.721, 17.185], [7.18, 6.887, 6.155], [9.618, 8.591, 7.513], [6.538, 0.41, 11.28], [2.889, 2.609, 8.523], [0.487, 9.447, 9.736], [0.718, 3.823, 11.226], [7.791, 4.046, 9.776], [6.654, 5.325, 6.065], [9.04, 4.959, 10.061], [2.307, 5.9, 5.804], [6.117, 7.909, 5.424], [3.396, 4.897, 11.536], [0.992, 3.598, 6.998], [4.061, 4.689, 10.074], [8.722, 7.001, 5.595], [9.633, 7.428, 10.367], [6.251, 1.048, 8.571], [8.091, 9.01, 7.878], [4.665, 4.449, 12.442], [3.432, 8.661, 8.45], [2.179, 0.652, 10.767], [1.632, 0.719, 13.352], [0.709, 1.144, 8.445], [7.891, 2.41, 10.092], [4.889, 4.062, 7.577], [9.491, 6.064, 11.185], [2.571, 5.163, 8.278], [4.986, 8.916, 6.049], [2.769, 9.012, 12.259], [1.536, 0.091, 9.383], [9.373, 9.689, 11.806], [0.806, 8.001, 5.557], [0.138, 6.085, 7.222], [6.625, 2.439, 6.426], [5.195, 7.828, 12.114], [6.304, 2.46, 12.76], [6.752, 4.544, 10.951], [10.301, 2.831, 12.045], [8.606, 6.242, 12.486], [3.724, 7.891, 11.543], [2.778, 10.134, 8.442], [9.552, 9.03, 10.372], [1.266, 2.675, 8.332], [3.678, 4.028, 8.644], [6.469, 0.862, 6.946], [2.99, 6.424, 11.919], [5.758, 0.878, 12.692], [6.147, 4.698, 14.608], [7.447, 4.266, 8.206], [7.717, 10.283, 6.89], [4.834, 8.659, 7.655], [3.55, 8.438, 5.362], [6.515, 1.486, 10.057], [1.484, 5.181, 7.052], [7.299, 7.582, 7.64], [2.267, 3.778, 11.793], [8.248, 9.463, 9.425], [4.336, 6.479, 15.783], [5.354, 0.035, 6.022], [4.17, 0.738, 12.564], [2.321, 7.546, 5.984], [2.972, 9.321, 18.52], [4.576, 6.939, 18.524], [3.705, 4.065, 24.395], [6.15, 7.56, 24.443], [8.91, 3.797, 16.539], [6.47, 5.808, 22.631], [7.587, 0.56, 22.911], [2.012, 7.633, 16.588], [3.749, 5.804, 22.435], [7.934, 0.617, 20.713], [10.288, 7.323, 20.097], [9.004, 9.307, 22.434], [7.588, 4.059, 22.917], [8.958, 7.56, 24.392], [3.704, 0.56, 24.386], [2.339, 7.557, 22.913], [6.146, 0.555, 24.436], [8.981, 5.759, 20.317], [7.872, 7.581, 20.825], [0.778, 2.271, 19.241], [9.363, 9.154, 20.247], [10.264, 0.942, 17.419], [8.952, 0.562, 24.387], [10.343, 6.306, 16.38], [0.696, 7.136, 18.111], [10.252, 5.807, 24.02], [10.338, 4.067, 20.633], [2.339, 4.059, 22.917], [5.004, 9.306, 24.014], [6.469, 2.31, 22.629], [1.224, 9.308, 22.633], [6.752, 0.484, 18.794], [9.627, 1.656, 14.906], [6.149, 4.055, 24.446], [7.368, 5.861, 18.989], [8.998, 2.313, 22.435], [5.001, 5.806, 24.022], [2.336, 0.56, 22.915], [3.748, 2.316, 22.436], [6.445, 7.752, 19.262], [7.59, 7.557, 22.916], [3.964, 2.512, 20.341], [1.22, 5.807, 22.626], [0.276, 9.096, 18.485], [0.987, 3.9, 17.108], [7.984, 9.244, 18.838], [9.388, 2.119, 20.376], [8.956, 4.065, 24.392], [3.752, 9.305, 22.43], [1.219, 2.308, 22.625], [2.886, 0.605, 20.558], [2.546, 7.605, 20.815], [5.78, 2.049, 19.734], [10.486, 0.341, 20.367], [1.364, 0.272, 18.643], [5.089, 0.815, 17.488], [10.251, 9.307, 24.022], [3.748, 6.013, 20.233], [0.9, 7.556, 24.442], [0.895, 0.56, 24.444], [5.001, 2.308, 24.021], [5.128, 7.459, 20.798], [0.899, 4.056, 24.443], [7.841, 3.954, 20.761], [3.708, 7.558, 24.385], [3.802, 9.171, 20.374], [10.25, 2.308, 24.019], [6.606, 3.913, 19.065], [3.006, 4.57, 14.655], [3.92, 8.125, 17.003], [6.475, 9.306, 22.623], [8.998, 5.81, 22.434], [2.38, 0.94, 16.903], [5.601, 4.202, 17.345], [5.02, 4.384, 20.19], [4.015, 2.629, 15.849], [4.738, 4.601, 15.702], [0.438, 5.411, 11.555], [3.343, 2.668, 18.466], [5.611, 9.703, 19.807], [4.488, 9.287, 15.374], [0.302, 4.473, 14.737], [1.733, 2.503, 14.855], [6.659, 6.689, 13.438], [8.945, 1.822, 16.618], [8.14, 2.285, 18.637], [10.122, 5.337, 18.624], [2.148, 5.827, 18.825], [1.104, 4.118, 19.147], [7.485, 0.564, 16.657], [9.045, 1.156, 12.734], [6.278, 9.667, 15.69], [2.532, 4.074, 20.694], [7.251, 8.35, 14.965], [1.728, 6.366, 14.593], [6.002, 8.726, 17.375]]}, "run_times": ["melt and quench of 2 cells with the learned potential PET-MAD, 64 runs (168 atoms): 2,417 to 5,120 s each on 4 vCPUs (AMD EPYC, Intel Xeon).", "r²SCAN relaxation, 127 runs (168 atoms): 125 to 1,059 s each on 16 vCPUs (AMD EPYC, Intel Xeon).", "HSE06 single point, 4 runs (168 atoms): 414 to 1,059 s each on 16 vCPUs (AMD EPYC, Intel Xeon)."]}